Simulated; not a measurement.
{"formula": "C13H17ClN4O4", "space_group": "P2_1", "property": "refractive index and optical absorption", "method": {"name": "r²SCAN+rVV10 by independent particles, moved to HSE06's gap, without excitons, local fields, phonons or spin–orbit coupling", "program": "dft", "known_error": "In our tests on three crystals of molecules or rare-gas atoms the refractive index was 6 to 9% too high, partly because their relaxed cells are denser than the measured ones."}, "notes": ["Local fields, which are strong in a molecule or a molecular ion, would lower the index most along its bonds, and can halve the birefringence, though they hardly changed a carbonate's.", "The onsets rest on HSE06's gap, which is too narrow in such crystals, and leave out excitons, which lower a real edge and so take back much of that error, or reverse it. In our two tests, that gap lay 0.3 and 0.4 eV above the measured edge of absorption.", "The remaining notes are on the crystal's structure and ground state.", "In a crystal of molecules, the gap in r²SCAN+rVV10 was typically 35 to 45% narrower than by G₀W₀ in our tests."], "values": {"refractive_index_at_long_wavelengths": 1.72, "electronic_permittivity": 2.94, "refractive_index_at_589_nm": 1.75, "refractive_index_at_589_nm_by_polarisation": {"at 41° from a": 1.58, "along b": 1.79, "at 48° from c": 1.86}, "birefringence_at_long_wavelengths": 0.244, "birefringence_at_589_nm": 0.277, "abbe_number": 28, "onset_of_direct_absorption_at_1_per_μm_eV": 4.56, "onset_above_band_gap_eV": 0.19, "onset_of_direct_absorption_at_10_per_μm_eV": 4.56, "direct_absorption_at_589_nm_per_μm": 0, "efficiency_of_an_ideal_solar_cell_0.5_μm_thick_by_direct_absorption_percent": 0.0}, "structure": {"cell": {"a": 4.765, "b": 16.078, "c": 8.946, "beta": 96.73}, "sites": [["C", "2a", 0.0229, 0, 0.0678], ["C", "2a", 0.0447, 0.6943, 0.62], ["C", "2a", 0.1148, 0.5793, 0.289], ["C", "2a", 0.1265, 0.4862, 0.3209], ["C", "2a", 0.151, 0.1418, 0.0175], ["C", "2a", 0.2427, 0.5833, 0.1417], ["C", "2a", 0.2299, 0.9892, 0.1852], ["C", "2a", 0.2684, 0.9106, 0.276], ["C", "2a", 0.2853, 0.6511, 0.7073], ["C", "2a", 0.4139, 0.4639, 0.2718], ["C", "2a", 0.411, 0.0582, 0.2184], ["C", "2a", 0.4498, 0.3745, 0.2288], ["C", "2a", 0.4361, 0.8454, 0.2011], ["H", "2a", -0.037, 0.7428, 0.6884], ["H", "2a", 0.0356, 0.9543, 0.7545], ["H", "2a", 0.1235, 0.451, 0.9718], ["H", "2a", 0.1224, 0.1502, 0.4186], ["H", "2a", 0.0952, 0.1068, 0.7181], ["H", "2a", 0.0647, 0.8847, 0.2967], ["H", "2a", 0.1123, 0.7241, 0.5204], ["H", "2a", 0.195, 0.5009, 0.5395], ["H", "2a", 0.2544, 0.6123, 0.3747], ["H", "2a", 0.2564, 0.2972, 0.0795], ["H", "2a", 0.3436, 0.6427, 0.1226], ["H", "2a", 0.3798, 0.9255, 0.3863], ["H", "2a", 0.3699, 0.3702, 0.8344], ["H", "2a", 0.3125, 0.8153, 0.1059], ["H", "2a", 0.3495, 0.8657, 0.8179], ["H", "2a", 0.4593, 0.3376, 0.3328], ["H", "2a", 0.4183, 0.9805, 0.6383], ["O", "2a", 0.0898, 0.4623, 0.4679], ["O", "2a", 0.117, 0.2078, 0.9503], ["O", "2a", 0.2178, 0.3507, 0.1237], ["O", "2a", 0.4377, 0.5181, 0.1429], ["N", "2a", 0.016, 0.5728, 0.0109], ["N", "2a", 0.367, 0.1286, 0.1325], ["N", "2a", 0.3687, 0.5719, 0.6783], ["N", "2a", 0.4394, 0.688, 0.8213], ["Cl", "2a", 0.4554, 0.2643, 0.6646]], "relaxed_in": "r²SCAN+rVV10", "starting_structure": "a measured one from the Crystallography Open Database"}, "ground_state": {"method": "r²SCAN+rVV10", "program": "dft", "energy_above_hull_meV_per_atom": 243, "magnetic_order": "none"}, "notes_on_the_results": {"notes": ["Every transition is moved up by 0.83 eV, which makes the least direct gap 4.56 eV, as in HSE06. The band gap in HSE06 is 4.38 eV, and without phonons nothing is absorbed between the two.", "The transition across r²SCAN+rVV10's least direct gap, at Γ, is weak: its Kane energy 2|p|²/m is 0.93 eV, as a mean over polarisations. That is summed over the 2 transitions within about 0.03 eV of the lowest. The first transition at that point whose mean Kane energy is 1 eV or more lies 0.79 eV higher. But absorption is strong just above that gap, so the transition across the least direct gap doesn't describe the edge.", "The polarisations' onsets lie close together: their spread, from where one reaches 1 per μm to where all do, is 0.02 eV.", "Up to 12 eV, the mean ε₂, smoothed by 0.1 eV, has 5 peaks, of which the lowest in energy and the most prominent are 3.3 at 4.6 eV, 1.6 at 5.1 eV, 1.5 at 6.3 eV and 1.8 at 6.8 eV.", "The remaining notes are on the crystal's structure and ground state.", "Its volume ends 7% smaller than in the measured structure from which it began. The calculation leaves out thermal and zero-point expansion."]}, "run_times": {"this_property": ["HSE06 single point with band energies (78 atoms, 8 k-points, bands at 4 k-points): 64 s on 32 vCPUs (Intel Xeon).", "r²SCAN+rVV10 single point with independent-particle optics (78 atoms, 36 k-points, 18-point k-mesh for the optics, 295 bands, k·p interpolation between the k-points): 2.0 min on 16 vCPUs (Intel Xeon).", "r²SCAN+rVV10 single point with independent-particle optics (78 atoms, 36 k-points, 1 k-point for the optics, 113 empty bands): 80 s on 16 vCPUs (Intel Xeon).", "Together these used 87 vCPU-minutes."]}}